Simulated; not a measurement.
{"material": "amorphous Zr₇₈Ta₂₂ oxide", "nominal_atomic_percent": {"O": 67.85, "Ta": 7.07, "Zr": 25.08}, "how_its_cells_were_made": "The learned potential PET-MAD-S 1.6 cooled 6 melts of about 100 atoms (starting temperature 3500 to 4000 K) at 77 to 88 K/ps, with its pressure corrected to DFT's, to 45% of their starting temperature, and then to 300 K in a few ps. VASP, in r²SCAN+rVV10 without spin, then relaxed each glass's atoms and volume at 0 K. Springs kept the hot anions from pairing. So fast a quench leaves more disorder than a real glass has, and the composition may really crystallise or unmix.", "cell": "Number 2 of 6. One cell's values scatter about the glass's.", "atoms_in_the_cell": {"O": 67, "Ta": 6, "Zr": 26}, "structure": {"method": "A learned potential's quench, last relaxed in r²SCAN+rVV10 by our DFT code.", "cubic_cell_side_angstrom": 10.731, "positions_angstrom": {"O": [[4.36, 0.85, 1.09], [1.89, 7.39, 2.77], [9.83, 3.68, 6.52], [6.07, 2.94, 2.58], [1.92, 6.03, 5.25], [7.16, 5.65, 6.09], [4.12, 6.69, 6.46], [10.02, 6.41, 5.98], [6.73, 7.0, 9.52], [1.95, 2.29, 1.39], [3.9, 9.3, 6.32], [0.62, 5.31, 8.43], [8.44, 1.14, 6.26], [7.33, 10.27, 8.2], [9.06, 5.33, 9.67], [0.25, 10.0, 7.38], [3.14, 8.79, 0.49], [10.58, 3.14, 10.53], [0.68, 8.37, 4.96], [5.26, 4.06, 0.43], [6.32, 8.95, 4.49], [7.75, 3.75, 8.23], [6.59, 6.3, 3.42], [3.11, 6.32, 8.94], [10.26, 5.8, 1.63], [4.53, 8.85, 8.87], [9.27, 8.0, 8.39], [9.65, 10.71, 2.69], [6.43, 8.04, 6.9], [1.39, 10.2, 2.2], [3.04, 3.34, 9.61], [7.25, 5.43, 1.15], [3.27, 1.63, 7.1], [4.13, 7.27, 3.97], [5.82, 0.67, 6.23], [4.95, 4.24, 4.47], [4.35, 9.48, 2.61], [4.72, 0.97, 3.89], [8.81, 10.22, 10.64], [2.92, 0.41, 9.56], [6.04, 9.82, 0.09], [2.94, 4.25, 6.71], [7.31, 0.64, 4.05], [0.76, 8.18, 10.44], [0.25, 0.54, 0.08], [1.53, 7.68, 7.15], [7.7, 2.94, 10.65], [5.18, 4.99, 8.82], [7.36, 8.58, 2.08], [3.39, 4.6, 2.43], [4.52, 6.53, 1.13], [7.37, 0.93, 1.48], [1.58, 5.22, 0.34], [5.87, 3.02, 6.67], [2.31, 10.2, 4.45], [9.05, 7.71, 0.33], [9.08, 5.73, 3.82], [0.87, 4.5, 3.59], [9.07, 9.12, 5.7], [2.59, 2.25, 4.17], [0.74, 2.28, 8.18], [10.69, 0.77, 4.89], [10.19, 8.28, 2.8], [9.74, 2.6, 2.22], [5.56, 1.89, 9.2], [9.1, 1.63, 8.76], [8.0, 3.31, 4.55]], "Ta": [[0.36, 9.89, 3.77], [2.09, 5.84, 7.39], [3.56, 7.83, 2.12], [10.27, 8.24, 6.88], [8.72, 4.92, 5.52], [4.19, 9.98, 10.29]], "Zr": [[6.35, 10.11, 2.59], [9.79, 3.72, 8.62], [7.65, 8.9, 9.71], [9.13, 1.53, 0.42], [3.51, 5.05, 10.58], [7.04, 4.9, 9.88], [10.43, 9.37, 0.84], [6.08, 2.42, 4.68], [2.96, 0.9, 2.65], [0.59, 3.88, 1.69], [4.27, 3.11, 7.92], [5.95, 2.12, 0.65], [7.18, 9.86, 6.1], [3.78, 0.41, 5.7], [9.06, 1.57, 3.88], [8.28, 6.8, 2.12], [7.15, 1.74, 7.9], [10.34, 1.05, 7.06], [0.29, 6.5, 3.84], [2.87, 4.22, 4.37], [10.65, 6.42, 10.39], [2.75, 8.09, 5.34], [5.85, 7.06, 5.14], [5.48, 4.87, 2.44], [5.12, 7.08, 8.22], [1.6, 1.82, 10.01]]}}, "density": {"method": "The volume that VASP's r²SCAN+rVV10 gave after the learned potential's quench.", "known_error": "It was 4% from the measured density (root mean square) in 45 oxide glasses and dense films.", "g_per_cm3": 6.09}, "thermal_conductivity": {"method": "Calculated by the harmonic theory of Allen and Feldman, in r²SCAN+rVV10 without spin, by our plane-wave PAW DFT code. That relaxed the cell's atoms again at its volume, to 0.003 eV/Å, and found its force constants by perturbation theory, at 500 eV and Γ. They were interpolated to 4×4×4 wavevectors, with the long-ranged forces of the Born charges. A mode's diffusivity sums its couplings to the others by the heat flux, and we gave that sum's delta function a Gaussian's standard deviation of 1.1 meV, which is four spacings of the lower half of the modes. The modes have Bose–Einstein statistics, and the structure is frozen at every temperature. Anharmonicity, the long free paths of sound waves, any electrons' heat and a film's interfaces are left out.", "known_error": "It usually reads low, and it failed its check on films. For about 55 bulk oxide glasses at room temperature, it gave a median 0.8 of the measured value, and 0.65 to 1.1 for eight in ten. About a quarter of those were measured as diffusivities, which we multiplied by our own heat capacities. For 19 oxide and nitride films the median was 0.8 too, but that range was 0.5 to 1.6, and it predicted the changes between one laboratory's films no better than assuming none. In–Zn and In–Ga–Zn oxides read 0.45 to 0.75, and no oxide of Hf or Zr could be checked. Other temperatures are nearly unchecked, and the cold values can be much lower still, as Si₃N₄'s was at 100 K.", "at_300_k_w_per_m_k": 0.959, "along_x_y_and_z_at_300_k_w_per_m_k": [0.971, 1.01, 0.897], "by_temperature_w_per_m_k": {"100 K": 0.462, "150 K": 0.652, "200 K": 0.791, "250 K": 0.889, "300 K": 0.959, "400 K": 1.05, "500 K": 1.1, "600 K": 1.13}}, "dielectric_response": {"method": "Perturbation theory in r²SCAN+rVV10 by our DFT code, on a shifted 2×2×2 mesh, with the ions' part from the harmonic modes at Γ. One soft mode can dominate that part in a cell.", "known_error": "These weren't themselves checked against measurements. In 356 oxide cells both constants were a median 2% above those of a method in VASP, whose static constant erred by about 25% against measured oxides. That one was 1.6 to 1.8 times too high for five of nine films with much La or Zr, and only 0.4 to 0.6 of the four highest measured constants, those of Nb₂O₅, SrTa₂O₆, LaLuO₃ and a bismuth borate.", "electronic_dielectric_constant": 4.7, "static_dielectric_constant": 23.9, "mean_born_charges_e": {"O": -2.56, "Ta": 5.87, "Zr": 5.24}}, "run_times": ["r²SCAN+rVV10 relaxation, perturbation theory with a field and Allen–Feldman sums in our DFT code (99 atoms): 537 s on 16 vCPUs (AMD EPYC)."]}